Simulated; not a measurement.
{"formula": "Na7Co2O6", "space_group": "C2/c", "property": "relaxed structure and ground state", "method": {"name": "PBE", "program": "dft", "in_general": "The crystal is relaxed with density functional theory in a plane-wave PAW code, using PBE, a GGA functional, with spin. DFT starts from a learned potential's guess (PET-MAD or PET-OMat) where that lies near the starting structure, and from the starting structure too where the guess goes far. A few collinear magnetic orders are tried wherever a moment survives, and the relaxation keeps the starting symmetry unless such an order lowers it. All this is at 0 K, for perfectly ordered crystals, without zero-point energy, spin–orbit coupling, a Hubbard U or long-range dispersion forces.", "caveats": ["The ground state's runs didn't search the filling of the open d or f shell, so a state of lower energy, perhaps with a gap, may have been missed."]}, "structure": {"cell": {"a": 14.87, "b": 5.795, "c": 10.583, "beta": 105}, "sites": [["Na", "4e", 0, 0.0749, 0.25], ["Na", "8f", 0.0602, 0.3618, 0.6486], ["Na", "8f", 0.169, 0.4086, 0.4064], ["Na", "8f", 0.2232, 0.039, 0.8062], ["Co", "8f", 0.125, 0.1172, 0.0388], ["O", "8f", 0.0941, 0.2324, 0.8758], ["O", "8f", 0.1216, 0.2721, 0.1889], ["O", "8f", 0.1745, 0.1694, 0.5825]], "relaxed_in": "PBE", "starting_structure": "a measured one from the Crystallography Open Database", "before_relaxation": {"space_group": "C2/c", "cell": {"a": 14.603, "b": 5.813, "c": 10.586, "beta": 104.97}, "sites": [["Na", "4e", 0, 0.0718, 0.25], ["Na", "8f", 0.0603, 0.3633, 0.6507], ["Na", "8f", 0.167, 0.4054, 0.4053], ["Na", "8f", 0.2239, 0.0334, 0.806], ["Co", "8f", 0.1238, 0.1159, 0.039], ["O", "8f", 0.0958, 0.2322, 0.8764], ["O", "8f", 0.1205, 0.2742, 0.1872], ["O", "8f", 0.1733, 0.1696, 0.5803]]}}, "values": {"volume_Å3_per_atom": 14.68, "density_g_per_cm3": 2.83, "formation_energy_eV_per_atom": -1.251, "band_gap_eV": 0.0, "magnetic_order": "antiferromagnetic", "net_spin_moment_μB_per_formula_unit": 0.0, "largest_atomic_spin_moment_μB": 2.35}, "measured": ["Measured at an unlisted temperature: a = 14.603 Å, b = 5.813 Å, c = 10.586 Å and β = 104.97° (Sofin et al., Solid State Sciences 6, 1163, 2004; COD 1534980). The relaxed volume is 1.5% larger. In the measured cell, the relaxed fractional coordinates put every atom within 0.04 Å of its measured place."], "notes_on_the_results": {"notes": ["Relaxed Na₇Co₂O₆: space group C2/c, 30 atoms in the primitive cell, 14.68 Å³ per atom, 2.83 g/cm³", "Neighbours: Na1 has 4 O (2 at 2.37 and 2 at 2.44 Å) [NaO₄, with angles of 86, 97, 122 and 125°]. Na2 and Na3 have 4 O at 2.29 to 2.44 Å [NaO₄, with angles of 88 to 130°]. Na4 has 5 O at 2.41 to 2.71 Å [distorted NaO₅ square pyramid]. Co has 3 O (1 at 1.79, 1 at 1.83 and 1 at 1.84 Å) [CoO₃ trigonal plane]. O1 and O2 have 1 Co at 1.79 to 1.84 Å and 5 Na at 2.31 to 2.54 Å. O3 has 1 Co at 1.83 Å and 5 Na (4 at 2.29 to 2.41 and 1 at 2.71 Å). The shortest Na–Co distance is 2.97 Å, Na–Na 2.98 Å and Co–Co 3.84 Å.", "Formation energy: −1.251 eV per atom, from bcc Na (space group Im-3m), ferromagnetic hcp Co (space group P6_3/mmc) and O₂ molecules.", "Magnetism: antiferromagnetic, with no net moment. Spins are opposed in all of the Co–Co pairs at 3.84 Å and in all at 4.29 Å. The spins form alternating (010) layers, 1.4 to 1.5 Å apart. The moments within atomic spheres, whose radii are about 0.4 of each atom's shortest bond and so grow with it, are Co ±2.35, O1 ±0.26, O2 ±0.25, O3 ±0.26 μB.", "This is the lowest state found from 11 collinear starts. On the structure relaxed from parallel spins, rougher runs with fewer k-points give the states these energies in meV per Co, by the share of Co–Co pairs that are opposed: this order (all at 3.84 Å, all at 4.29 Å and all at 5.46 Å), −8.9; all at 3.84 Å, none at 4.29 Å and none at 5.46 Å, −5.1; none at 3.84 Å, all at 4.29 Å and all at 5.46 Å, −4.1; half at 3.84 Å, half at 4.29 Å and half at 5.46 Å, −1.2; parallel, 0. With the full k-points, and relaxed only where that promised a gain, this state lies 8.9 meV per Co below parallel spins. Relaxing this order promised next to no gain, so its structure is the one to which the parallel start relaxed. The list leaves out further states, from −0.8 up.", "Band gap (PBE): none, or under 0.05 eV. Its Fermi level lies less than 0.1 eV above a gap of about 0.6 eV, with 2 electrons between them for every 30 atoms. The density of states at the Fermi level, averaged over about 0.1 eV, is 0.65 per eV per atom."]}, "run_times": {"this_calculation": ["The learned potential PET-OMat, first guess at the structure, which DFT may not use (30 atoms): 11 s on 4 vCPUs (AMD EPYC).", "PBE single point (30 atoms, 24 k-points, spin-polarised): 19 s on 4 vCPUs (AMD EPYC).", "PBE single point, 14 runs: from 7 s (30 atoms, 72 k-points, light settings) to 1.7 min (30 atoms, 240 k-points, spin-polarised) on 16 vCPUs, summing to 5.9 min.", "PBE relaxation (30 atoms, 108 k-points, spin-polarised, 7 steps): 27 s on 16 vCPUs (AMD EPYC).", "PBE single point with band energies (30 atoms, 240 k-points, bands at 166 k-points, spin-polarised): 2.9 min on 16 vCPUs (Intel Xeon).", "Together these used 2.5 vCPU-hours."]}}